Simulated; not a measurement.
{"formula": "MnFe2O4", "space_group": "Fd-3m", "property": "a magnetic insulator's quasiparticle gap, and each spin's band edges", "method": {"name": "spin-polarised G₀W₀, starting from the crystal as relaxed in r²SCAN+U (U = 1.7 eV on Mn and 2.5 eV on Fe)", "program": "VASP 6.6.1; our DFT code", "settings": {"start": "HSE06"}, "as_run": ["G₀W₀ from HSE06, by VASP, on its structure and magnetic order from r²SCAN+U, with the screening's full dependence on frequency and without spin–orbit coupling or phonons. The d orbitals of Fe and Mn are filled as in the ground state, but neither HSE06 nor G₀W₀ has a U.", "The shifts are those of like states in self-consistent r²SCAN+U, at the edges' k-points and others near them in energy. That run has a U of 4 eV, starts from the collinear filling of the d orbitals, and tries no other."], "by_quantity": ["band gap, least direct gap: G₀W₀ from HSE06", "band gap: G₀W₀ from HSE06 with spin–orbit coupling"], "spin_orbit_shift_from": {"band gap": "r²SCAN+U"}, "in_general": "One step of many-body perturbation theory corrects each spin's band edges, in the ground state's magnetic order. Multiplets and phonons are left out, as is spin–orbit coupling unless named. Against 15 magnets' measured, mostly optical gaps, G₀W₀ from r²SCAN missed by 0.35 eV on average. From HSE06 it was near for Mn²⁺, and otherwise 0.8–1.8 eV too wide. In one more, nearly gapless in r²SCAN, both were far too narrow. VASP calculates every self-energy. Our own scripts extrapolate its results in mesh and basis, carry the basis's effect from state to state by a fit, interpolate between k-points, and add spin–orbit shifts from r²SCAN+U, or else PBEsol+U.", "caveats": ["In tests on several magnets, a second GW code with other pseudopotentials gave gaps up to 0.6 eV wider or narrower, which the stated numerical error doesn't cover.", "It is calculated as a normal spinel, with all the Mn on the tetrahedral sites. Real samples are partly inverted."]}, "values": {"band_gap_by_G₀W₀_from_HSE06_in_eV": 2.36, "least_direct_gap_within_one_spin_by_G₀W₀_from_HSE06_in_eV": 2.36, "splitting_of_the_conduction_edge_between_the_spins_by_G₀W₀_from_HSE06_in_eV": 2.07, "splitting_of_the_valence_edge_between_the_spins_by_G₀W₀_from_HSE06_in_eV": 1.06, "edges_in_opposite_spins_by_G₀W₀_from_HSE06": false, "band_gap_of_the_HSE06_run_from_which_G₀W₀_starts_in_eV": 1.62, "margin_from_the_conduction_edge_up_to_the_lowest_empty_d_level_by_G₀W₀_from_HSE06_in_eV": 0, "band_gap_by_G₀W₀_from_HSE06_with_spin–orbit_coupling_in_eV": 2.37, "splitting_of_the_conduction_edge_between_the_spins_by_G₀W₀_from_HSE06_with_spin–orbit_coupling_in_eV": 2.06, "margin_from_the_conduction_edge_up_to_the_lowest_empty_d_level_by_G₀W₀_from_HSE06_with_spin–orbit_coupling_in_eV": 0}, "structure": {"origin_choice": 2, "cell": {"a": 8.532}, "sites": [["Mn", "8a", 0.125, 0.125, 0.125], ["Fe", "16d", 0.5, 0.5, 0.5], ["O", "32e", 0.2613, 0.2613, 0.2613]], "relaxed_in": "r²SCAN+U (U = 1.7 eV on Mn and 2.5 eV on Fe)", "starting_structure": "a measured one from the Crystallography Open Database"}, "notes_on_the_results": {"notes": ["G₀W₀ from HSE06, by VASP, on its structure and magnetic order from r²SCAN+U, with the screening's full dependence on frequency and without spin–orbit coupling or phonons. The d orbitals of Fe and Mn are filled as in the ground state, but neither HSE06 nor G₀W₀ has a U.", "Band gap by G₀W₀: 2.36 eV, direct, at Γ. Both edges belong to the minority spin.", "The valence top of the minority spin lies 1.06 eV above the other spin's, and the conduction bottom of the minority spin lies 2.07 eV below the other spin's. In r²SCAN+U the two bottoms lie 2.33 eV apart, and in HSE06 they lie 2.51 eV apart.", "By their charge within the atoms' spheres, the states at the top are 46% Mn d and 41% O p, and those at the bottom 80% Fe d. Those at the other spin's bottom are 21% O s. At the other spin's bottom, most of the charge lies between the spheres. In these runs HSE06's own gap is 1.62 eV. The electrons' permittivity ε∞, in the RPA on HSE06's orbitals, is 4.6 on the finest mesh, and 4.9 on the one before. The quasiparticles' weights Z are 0.75 at the top and 0.72 at the bottom.", "Convergence: meshes of 4 and 32 k-points, with the screening and the empty bands cut off at 100 eV, put the two edge states 2.56 eV apart. Extrapolating the mesh changes that by 0.00 eV, and extrapolating the basis by −0.21 eV. These steps are numerical, and only their sum is G₀W₀'s gap. The basis's effect was found by G₀W₀ from r²SCAN+U on a coarse mesh, with cutoffs of up to 360 eV, and carried to these states by a fit on their orbitals. The gap's numerical error is about ±0.12 eV, mostly from the basis. The error of the conduction bottoms' distance is about ±0.12 eV.", "With spin–orbit coupling and the spins along c, the gap is 2.37 eV and the two spins' conduction bottoms lie 2.06 eV apart. The shifts are those of like states in self-consistent r²SCAN+U, at the edges' k-points and others near them in energy. That run has a U of 4 eV, starts from the collinear filling of the d orbitals, and tries no other."], "on_the_method": {"caveats": ["The gap's numerical error is about ±0.12 eV, mostly from the basis.", "The error of the conduction bottoms' distance is about ±0.12 eV."], "uncertainty_of_the_calculation": {"band gap": "0.12 eV"}}}, "run_times": {"this_calculation": ["Our DFT code, r²SCAN+U single point with band energies (14 atoms, 6×6×6 k-mesh, bands at 2 k-points, spin-polarised): 19 s on 4 vCPUs (Intel Xeon)."]}}